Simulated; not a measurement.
{"formula": "Zr4Al3C6", "space_group": "P6_3/mmc", "property": "electron–phonon coupling and superconductivity", "method": {"name": "An attempt at harmonic phonons and their coupling to the electrons by linear response in r²SCAN, without spin–orbit coupling", "program": "dft", "known_error": "In our tests, several metals that have been made had an imaginary phonon in PBEsol, and of the 48 that didn't, three had one in r²SCAN."}, "values": {"electron_phonon_coupling_lambda": null, "superconducting_temperature_K": null}, "structure": {"cell": {"a": 3.348, "c": 33.048}, "sites": [["Zr", "4e", 0, 0, 0.1206], ["Zr", "4f", "1/3", "2/3", 0.0401], ["Al", "2c", "1/3", "2/3", 0.25], ["Al", "4f", "1/3", "2/3", 0.6893], ["C", "2a", 0, 0, 0], ["C", "2d", "1/3", "2/3", 0.75], ["C", "4f", "1/3", "2/3", 0.1684], ["C", "4f", "1/3", "2/3", 0.5832]], "relaxed_in": "r²SCAN", "starting_structure": "a calculated one from the Materials Project"}, "ground_state": {"method": "r²SCAN", "program": "dft", "energy_above_hull_meV_per_atom": 0, "magnetic_order": "none"}, "notes_on_the_results": {"notes": ["No value is given. In r²SCAN it has an imaginary harmonic phonon, of 8.3i meV at q = (0.25, 0.25, 0) in the reciprocal axes of the cell that is given. The crystal may distort, or be held by its atoms' own motion, or the functional may be wrong. Over the two modes of that frequency, Al has 79% of the atoms' mean square displacement and C 21%. That displacement is 87% along c and 13% in the plane of a and b. Of the mean square motion between Al and its nearest neighbours (C), 1% is along the bonds and the rest across them."]}, "run_times": {"this_property": ["r²SCAN single point (26 atoms, 49 k-points): 8 s on 4 vCPUs (AMD EPYC).", "r²SCAN single point (26 atoms, 450 k-points): 12 s on 16 vCPUs (AMD EPYC).", "r²SCAN relaxation (26 atoms, 242 k-points, 3 steps): 14 s on 16 vCPUs (AMD EPYC).", "r²SCAN DFPT electron–phonon coupling with its ground state, Boltzmann resistivity and Eliashberg equations, stopped early after an imaginary phonon (26 atoms, 128 k-points, 16-point q-mesh): 6.2 min on 60 vCPUs (Intel Xeon).", "Together these used 6.3 vCPU-hours."]}}